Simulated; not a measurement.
{"material": "A monolayer of PbSnSeTe (Sn and Se above, Pb and Te below), of SnS's type", "series": ["Monolayers of SnS's type, with X and Se above, Pb and Te below: the element X changes", "Monolayers of SnS's type, with Sn and Se above, X and Te below: the element X changes", "Monolayers of SnS's type, with Sn and X above, Pb and Te below: the element X changes", "Monolayers of SnS's type, with Sn and Se above, Pb and X below: the element X changes"], "method": "Plane-wave PAW DFT in VASP, with static nuclei and a dipole correction, for a free-standing layer. It's relaxed in r²SCAN+rVV10 at 500 eV and 10×10 k-points, and everything is relaxed again in each of r²SCAN, PBEsol and LDA. In LDA, in which some of its forms have small gaps, the energies of its path and forms are instead from single points on those structures, with 20×20 k-points. The polar form's lattice is relaxed. HSE06 gives single points on the r²SCAN+rVV10 structures, at 350 eV and 8×8 k-points. Levels are generalised Kohn–Sham ones, on the mesh and the lines of symmetry, or for HSE06 on its mesh and at the main method's edges and valleys. Spin–orbit coupling is left out unless it's named, and starts with spin were tried in r²SCAN+rVV10. The layer's type of structure is assumed, and it may never have been made in that form. The polar form is tested by shaking it and relaxing it again without symmetry, in one cell. A reversal is the same in every cell, on the polar form's lattice. Its path is a climbing-image elastic band without symmetry, by way of the lowest of several forms that lie midway between the polarities. Any other of those that lies under that band's top gets a band too, and the lowest top, to within 1%, is the barrier. It's tested for a lower way beside it, by its curvatures or, if it's a midway form, by a shake. HSE06's barrier is only the highest of its energies at the summits and wells of r²SCAN+rVV10's path, and not its own saddle's. Real layers switch by nuclei and moving walls, so the barrier gives no coercive field or Curie temperature. The FFT grids are set by hand, so that compared runs share them, and VASP warns wherever one is under its accurate size.", "definitions": "The layer has two puckered planes, in a rectangular cell of 4 atoms. Its polar shift is the metals' along x (armchair), against the chalcogens that they face across the layer. The polarisation is the dipole per area, from Berry phases on the straight way from no shift, and the effective charge is a metal's share of that dipole over the shift. The potential's step is the electrostatic potential in the vacuum above less that below, and so is positive where the dipole points up. An electron's vacuum level is that much higher below than above. The barrier is the top of the path over the polar form, with that form's lattice held. A free lattice could instead turn its polar axis by way of the form with the shift along the diagonal, which lies far lower.", "known_errors": ["Against measurements, r²SCAN+rVV10's mean absolute error, as a share of their mean, is 0.4% for lattice constants (16 values; 8% in changes between like cases, with 15 of 16 the right way; mark met); 21% for polar displacements in the types of NbOI₂ and CuInP₂S₆ (8 values, mostly too low; 33% in changes between like cases, with 5 of 5 the right way; mark missed); 5% for the metals' pairing in NbOI₂'s type (3 values, mostly too high; 16% in changes between like cases, with 3 of 3 the right way; mark met); and it's right on whether one cell is polar, antipolar or centred for 17 of 17 compounds (mark met). The marks are our own, and were set beforehand. Nearly all those measurements are of bulk crystals, and some at room temperature. They don't include the lattices of SnS, SnSe, GeS or GeSe, on which the methods differ far more.", "Polarisations and barriers weren't checked against measurements. In an early sample of these monolayers, r²SCAN+rVV10's barriers differ from the RPA's by 4.6% (4 cases, mostly above, and 8% at worst). A barrier depends steeply on the lattice. Repeats with other shakes and four times the search found no lower form, and moved the relaxed barriers by up to 0.2 meV a cell in SnS, GeSe and In₂Se₃, and 2.5 meV (0.9%) in CuInP₂S₆.", "In an early sample, Quantum ESPRESSO differs from VASP by 0.1% (2 cases, mostly below, and 0.8% at worst) in the polarisation, and 3.0% (2 cases, and 47% at worst) in the barrier. Each such percentage is the sum of the differences' sizes over the sum of the values'. A later case can differ by more than the sample's worst.", "Band edges and gaps weren't checked against measurements. These methods' gaps, HSE06's included, are usually under a free layer's quasiparticle gap.", "That coupling would move an edge on those atoms by tenths of an eV, and usually narrow the gap."], "verdict": {"r²SCAN+rVV10": "The polar form is a local minimum.", "r²SCAN": "The polar form is a local minimum.", "PBEsol": "The polar form is a local minimum.", "LDA": "The polar form is a local minimum.", "methods_agree_on_whether_it_has_a_stable_polar_form": "yes", "lower_forms": "Another form, listed below or met on the path of reversal, lies under it by at least 11 meV a cell in r²SCAN+rVV10."}, "form_relaxed_from_a_polar_start": {"r²SCAN+rVV10": {"lattice_A": [4.68, 4.395], "thickness_A": 2.9, "polar_shift_A": 0.322}, "r²SCAN": {"lattice_A": [4.737, 4.405], "thickness_A": 2.9, "polar_shift_A": 0.358}, "PBEsol": {"lattice_A": [4.535, 4.388], "thickness_A": 3.0, "polar_shift_A": 0.23}, "LDA": {"lattice_A": [4.482, 4.351], "thickness_A": 2.97, "polar_shift_A": 0.218}, "r²SCAN+rVV10_bonds_A": ["Pb: 1 Se at 2.78, 2 Te at 3.13, 2 Te at 3.30", "Sn: 2 Se at 2.85, 1 Te at 2.93, 2 Se at 3.61"], "polarisation_pC_per_m": {"r²SCAN+rVV10": 235.0, "r²SCAN": 252.0, "PBEsol": 182.0, "LDA": 182.0, "HSE06": 231.0}, "effective_charge_e": {"r²SCAN+rVV10": 4.7, "r²SCAN": 4.6, "PBEsol": 4.9, "LDA": 5.1, "HSE06": 4.6}, "potential's_step_V": {"r²SCAN+rVV10": -0.402, "r²SCAN": -0.412, "PBEsol": -0.285, "LDA": -0.282, "HSE06": -0.371}, "gap_eV": {"r²SCAN+rVV10": 1.381, "r²SCAN": 1.458, "PBEsol": 0.914, "LDA": 0.832, "HSE06": 1.581}, "valence_and_conduction_edges_against_the_vacuum_above_eV": {"r²SCAN+rVV10": [-4.804, -3.423], "r²SCAN": [-4.857, -3.399], "PBEsol": [-4.528, -3.614], "LDA": [-4.631, -3.799], "HSE06": [-4.892, -3.311]}, "their_places": {"r²SCAN+rVV10": ["0.82 of the way from Γ to X", "0.11 of the way from X to S"], "HSE06": ["0.82 of the way from Γ to X", "0.89 of the way from Γ to Y"]}}, "other_forms'_energies_on_that_lattice_meV_per_cell": {"with no polar shift": {"r²SCAN+rVV10": 125.39, "r²SCAN": 157.81, "PBEsol": 43.8, "LDA": 36.63, "HSE06": 121.6}, "with the shift turned along y": {"r²SCAN+rVV10": 72.26, "r²SCAN": 93.92, "PBEsol": 21.64, "LDA": 18.03}, "with the cell's two metals shifted opposite ways": {"r²SCAN+rVV10": "relaxes to the polar form", "r²SCAN": "relaxes to the polar form", "PBEsol": "relaxes to the polar form", "LDA": "relaxes to the polar form"}, "relaxed from a start with the two planes slid opposite ways, and the metals close together between the chalcogens": {"r²SCAN+rVV10": 256.89, "r²SCAN": 259.44, "PBEsol": 268.93, "LDA": 269.95}}, "other_forms'_energies_on_their_own_lattices_meV_per_cell": {"with no polar shift": {"r²SCAN+rVV10": 83.54, "r²SCAN": 101.6, "PBEsol": 30.39, "LDA": 25.73}, "with the shift along the diagonal": {"r²SCAN+rVV10": 23.05, "r²SCAN": 28.51, "PBEsol": 7.3, "LDA": 6.27}}, "reversal_with_the_lattice_held": {"barrier_meV_per_cell": {"r²SCAN+rVV10": 72.31, "r²SCAN": 94.04, "PBEsol": 21.59, "LDA": 18.06, "HSE06": 71.86}, "methods_agree_that_the_top_is_above_the_polar_form": "yes", "route": {"r²SCAN+rVV10": "Relaxed along its whole length. At its top the shift is turned along y.", "r²SCAN": "Relaxed along its whole length. At its top the shift is turned along y.", "PBEsol": "Relaxed along its whole length. At its top the shift is turned along y.", "LDA": "Relaxed along its whole length. At its top the shift is turned along y."}, "r²SCAN+rVV10_path": {"distance_over_all_atoms_A": [0.0, 0.11, 0.29, 0.42, 0.56, 0.68, 0.8, 0.9, 1.01, 1.13], "energy_meV_per_cell": [0.0, 9.4, 47.7, 66.8, 72.3, 68.1, 51.9, 33.5, 10.9, 0.0], "polar_shift_A": [0.32, 0.29, 0.19, 0.1, -0.01, -0.11, -0.18, -0.23, -0.27, -0.32], "bonds_at_the_top_A": ["Pb: 1 Se at 2.77, 2 Te at 3.18, 2 Te at 3.25", "Sn: 1 Se at 2.91, 1 Te at 2.92, 1 Se at 2.94, 1 Se at 3.52, 1 Se at 3.54"], "largest_force_left_at_the_top_eV_per_A": 0.017}}, "other_forms_in_larger_cells": {"search": "The learned potential PET-MAD relaxed 96 shaken starts in cells of 1×1, 2×1, 1×2, 3×1 and 2×2, on the polar form's lattice. r²SCAN+rVV10 then roughly relaxed its lowest other forms, which can lead back to one that is listed above.", "r²SCAN+rVV10": [{"cell": "2×2", "energy_over_the_polar_form_meV_per_cell": -11.0, "space_group_within_0.1_A": "Cmm2", "size_of_its_step_V": 0.38, "thickness_A": 2.95}, {"cell": "2×2", "energy_over_the_polar_form_meV_per_cell": 1.0, "space_group_within_0.1_A": "Cmm2", "size_of_its_step_V": 0.39, "thickness_A": 2.92}]}, "second_code": {"method": "PBEsol in Quantum ESPRESSO, with PseudoDojo's norm-conserving potentials at 90 Ry, on VASP's structures", "barrier_meV_per_cell": {"VASP": 21.59, "Quantum ESPRESSO": 21.24}, "polarisation_pC_per_m": {"VASP": 182.0, "Quantum ESPRESSO": 181.0}}, "r²SCAN+rVV10_structure_relaxed_from_a_polar_start": {"cell_A": [[4.6798, 0.0, 0.0], [0.0, 4.3948, 0.0], [0.0, 0.0, 17.0]], "fractional_positions": {"Sn": "0.1100 0.0000 0.5852", "Pb": "0.5448 0.5000 0.4187", "Se": "0.4978 0.5000 0.5819", "Te": "0.0196 0.0000 0.4146"}}, "run_times": ["a search for other forms with the learned potential PET-MAD (16 atoms): 55 s on 16 vCPUs (AMD EPYC).", "PBEsol single point in Quantum ESPRESSO, 2 runs (4 atoms): 162 to 248 s each on 16 vCPUs (AMD EPYC)."]}